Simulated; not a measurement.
{"formula": "Ba3SrTa2O9", "space_group": "P-3m1", "property": "Seebeck coefficient against doping and temperature", "of": {"carriers": "electrons"}, "method": {"name": "Boltzmann equation at a constant relaxation time, on r²SCAN's bands with spin–orbit coupling", "program": "The DFT code and BoltzTraP2 26.3.1"}, "notes": ["BoltzTraP2 interpolated the bands from 158 k-points that symmetry leaves distinct, and misses further points near the edges by about 1 meV.", "Each mass is that of one parabolic band with as many electrons and the same conductivity or Seebeck coefficient.", "The values without an axis are for grains of all orientations side by side.", "While one sign of carrier conducts, the coefficient depends on how the relaxation time changes with energy, and not on its length. The second set of values has scattering in proportion to the density of states, which in doped crystals missed measurements by more, nearly always falling short, and sometimes had the wrong sign.", "Doping only moves the Fermi level in the static crystal's bands, which is crude at 10²¹ per cm³. Phonon drag and polarons are left out, and whether the crystal can be so doped or so heated isn't calculated.", "The remaining notes are on the crystal's structure and ground state.", "In a wide-gap oxide of Ti, V, Nb, Ta, Mo or W, the gap in r²SCAN is typically 0 to 15% below the measured edge of absorption, by our tests.", "With spin–orbit coupling a gap in r²SCAN is usually too narrow, so it needn't be nearer the real one than the gap without."], "caution": "Some of these results are doubtful; see the notes after them.", "structure": {"cell": {"a": 5.962, "c": 7.571}, "sites": [["Ba", "1a", 0, 0, 0], ["Ba", "2d", "1/3", "2/3", 0.3108], ["Sr", "1b", 0, 0, 0.5], ["Ta", "2d", "1/3", "2/3", 0.8354], ["O", "3e", 0.5, 0, 0], ["O", "6i", 0.1781, 0.8219, 0.7001]], "relaxed_in": "r²SCAN", "starting_structure": "a calculated one from the Materials Project"}, "values": {"net_doping_per_cm3": [1e+18, 1e+19, 1e+20, 1e+21], "seebeck_coefficient_microvolt_per_K": {"300 K": [-534, -343, -194, -88], "600 K": [-694, -497, -308, -138], "900 K": [-752, -554, -358, -169]}, "seebeck_coefficient_with_scattering_by_density_of_states_microvolt_per_K": {"300 K": [-416, -225, -77, -53], "600 K": [-561, -365, -188, -92], "900 K": [-653, -456, -268, -126]}, "seebeck_coefficient_by_axis_microvolt_per_K": {"a": {"300 K": [-531, -340, -192, -89], "600 K": [-694, -496, -308, -140], "900 K": [-754, -556, -360, -172]}, "c": {"300 K": [-541, -350, -200, -87], "600 K": [-695, -498, -308, -134], "900 K": [-748, -549, -353, -162]}}, "conductivity_over_relaxation_time_1e18_per_ohm_m_s": {"300 K": [0.028, 0.28, 2.7, 27], "600 K": [0.026, 0.26, 2.6, 25], "900 K": [0.025, 0.25, 2.5, 24]}, "conductivity_over_relaxation_time_by_axis_1e18_per_ohm_m_s": {"a": {"300 K": [0.031, 0.31, 2.9, 29], "600 K": [0.029, 0.28, 2.8, 27], "900 K": [0.027, 0.27, 2.7, 26]}, "c": {"300 K": [0.023, 0.23, 2.2, 23], "600 K": [0.022, 0.22, 2.2, 21], "900 K": [0.021, 0.21, 2.1, 20]}}, "fermi_level_above_the_conduction_band_bottom_eV": {"300 K": [-0.08, -0.02, 0.06, 0.18], "600 K": [-0.25, -0.13, 0.0, 0.16], "900 K": [-0.44, -0.27, -0.08, 0.13]}, "conductivity_mass_in_electron_masses": {"300 K": [1.0, 1.0, 1.1, 1.1], "600 K": [1.1, 1.1, 1.1, 1.1], "900 K": [1.1, 1.1, 1.1, 1.2]}, "seebeck_mass_in_electron_masses": {"300 K": [1.4, 1.4, 2.0, 3.1], "600 K": [2.4, 2.4, 2.5, 2.7], "900 K": [2.5, 2.5, 2.5, 2.4]}, "highest_power_factor_over_relaxation_time_1e10_W_per_m_K2_s": {"300 K": 21, "600 K": 49, "900 K": 68}, "doping_at_that_power_factor_per_cm3": {"300 K": 8e+20, "600 K": 9e+20, "900 K": 1e+21}, "seebeck_coefficient_at_that_power_factor_microvolt_per_K": {"300 K": -100, "600 K": -149, "900 K": -169}, "gap_of_these_bands_eV": 3.88}, "ground_state": {"method": "r²SCAN", "program": "dft", "energy_above_hull_meV_per_atom": 0, "magnetic_order": "none"}, "notes_on_the_results": {"notes": ["The bands have a gap of 3.88 eV, against a gap of 3.99 eV without spin–orbit coupling.", "Within 0.3 eV of their bottom, the conduction bands have minima at Γ (one valley) and at Γ (one valley, 0.08 eV higher).", "The highest power factor is sought among the dopings of 10¹⁷ to 10²¹ per cm³ that give the coefficient the carriers' own sign, and leave the Fermi level within 0.5 eV of the gap. At 900 K it is still rising at one of those limits."], "on_the_method": {"known_error": "In our only tests with gaps over 1 eV in r²SCAN, on three oxides and TiCoSb, whose gaps reach 2.2 eV, it fell short of all 14 measured coefficients, typically by a third."}}, "run_times": {"this_property": ["r²SCAN+SOC single point with band energies, 2 runs (15 atoms, 48 k-points): 13 s (bands at 31 k-points) and 46 s (bands at 167 k-points) on 16 vCPUs (AMD EPYC).", "BoltzTraP2, band interpolation and Boltzmann transport (15 atoms, 17 bands, 158 irreducible k-points): 6 s on 4 vCPUs (Intel Xeon).", "BoltzTraP2, band interpolation and search for valleys (15 atoms, 17 bands, 158 irreducible k-points): 2 s on 4 vCPUs (Intel Xeon).", "Together these used 16 vCPU-minutes."]}}